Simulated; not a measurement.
{"formula": "YNiAuSi2", "space_group": "I-4m2", "property": "orbital make-up of the electronic states", "method": {"name": "r²SCAN, with Löwdin's projections of the states", "program": "our DFT code", "known_error": "In our tests on 61 crystals, our DFT code and VASP agreed within 0.05 eV on a centre and 1 point on a share nine times in ten, but another choice of orbitals often changes a share by 10 to 60% of itself, and typically moves a centre by 0.1 eV, or by 0.3 for an early metal's d and 0.7 for a metal's p."}, "notes": ["Our DFT code projects the states on free atoms' orbitals, made orthogonal by Löwdin's method, and our own script averages over energy, so counts and shares are approximate.", "A shell's centre is the mean energy of the middle 80% of its filled states, over all its element's atoms, and its marks are the means around their 10% and 90% points. Its count includes its share of the bonds, so a formally empty shell has one too.", "Energies are from the Fermi level, and states are counted down to −12 eV, or −17 for Y 4d and Si 3p. A shell may have gaps between its marks, so its centre is a mean and needn't be a level. Weight in a distant band can pull a mark far out, and the centre too.", "Densities of states are of both spins, and are converged to about 5%, except beside narrow peaks and in dips. Those at the Fermi level are averaged over about 0.1 eV, so beside a steep edge they take in its tail.", "The rest of the states lies in shells that aren't named, such as most elements' outer s, or in no orbital, as between the atoms. Most metals' empty p shells aren't projected on, so their neighbours' counts and shares take in part of that weight.", "The d shell of Y is wide enough to take in part of the neighbours' states, so its weight in the filled states and at the Fermi level can be too high.", "These states are calculated without spin–orbit coupling, which would split Au 5d."], "structure": {"cell": {"a": 4.064, "c": 9.997}, "sites": [["Y", "2a", 0, 0, 0], ["Ni", "2c", 0, 0.5, 0.25], ["Au", "2d", 0, 0.5, 0.75], ["Si", "4e", 0, 0, 0.3837]], "relaxed_in": "r²SCAN", "starting_structure": "a calculated one from the Open Quantum Materials Database"}, "values": {"filled_shells": {"Y 4d": {"electrons_per_atom": 2.2, "centre_eV": -2.91, "lower_mark_eV": -8.4, "upper_mark_eV": -0.4}, "Ni 3d": {"electrons_per_atom": 8.9, "centre_eV": -1.86, "lower_mark_eV": -3.2, "upper_mark_eV": -0.6}, "Au 5d": {"electrons_per_atom": 9.5, "centre_eV": -6.25, "lower_mark_eV": -7.5, "upper_mark_eV": -3.7}, "Si 3p": {"electrons_per_atom": 3.1, "centre_eV": -4.04, "lower_mark_eV": -7.6, "upper_mark_eV": -1.0}}, "states_at_the_fermi_level_per_eV_per_atom": 0.35, "mean_states_per_eV_per_atom_in_ranges_from_the_fermi_level": {"−1.5 to 0 eV": 0.7, "−0.3 to 0 eV": 0.41, "0 to 0.3 eV": 0.33, "0 to 1.5 eV": 0.25}, "shares_at_the_fermi_level_percent": {"Ni 3d": 32, "Si 3p": 25, "Y 4d": 25, "Au 5d": 6, "the rest": 12}, "states_at_the_fermi_level_per_eV_per_atom_of_its_element": {"Y 4d": 0.44, "Ni 3d": 0.55, "Au 5d": 0.1, "Si 3p": 0.22}}, "ground_state": {"method": "r²SCAN", "program": "our DFT code", "energy_above_hull_meV_per_atom": 49, "magnetic_order": "none"}, "notes_on_the_results": {"notes": ["Within 1.5 eV of the Fermi level the density of states, per eV and atom and averaged over about 0.1 eV, is highest (1.26) at the lower end of that range. Within 1.5 eV of the Fermi level it is lowest (0.18) at +1.05 eV."]}, "run_times": {"this_property": ["Our DFT code, r²SCAN single point with density of states (5 atoms, 10×10×10 k-mesh, 17×17×17 k-mesh for the density of states): 52 s on 4 vCPUs (AMD EPYC)."]}}